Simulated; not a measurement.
{"material": "amorphous SiO₂/largely crystalline HfO₂ with an oxide layer of 50% Dy and 50% Zr, at 10.9×10¹⁴ cations/cm²", "family": "thinner and thicker dipole layers between amorphous silica and largely crystalline hafnia", "design": {"dopant": "Dy", "codopant": "Zr", "share": 50, "cations": 12}, "added_cations_1e14_per_cm2": {"Dy": 5.44, "Zr": 5.44}, "method": "Learned potentials made this structure. NEP89 quenched the two films, and PET-MAD relaxed them, and then, with every mass set to 25 u, melted the middle of the stack at 5000 K, held it at 3200 K for 4.5 ps, cooled it to 1400 K in 9 ps and then to 100 K, and relaxed it. r²SCAN in our DFT code at 500 eV (PAW, Γ point, dipole correction) then relaxed it for up to 12 steps, towards 0.12 eV/Å. Atoms tagged 0 stayed where the potentials put them, and those tagged 2 moved as one body. The undoped stacks' and crystalline oxides' values were calculated beforehand in our DFT code, with the same PAW files. A threshold shift is the vacuum step of a blank, which is the same stack with a layer of HfO₂, less this stack's. The learned potential is poor for open 4f shells, so it melted Y in place of Dy, and only the DFT relaxation tells the two apart. There Dy is trivalent, with its 4f electrons held in the core, so their levels are left out of the gap. The blank's layer has as many cations as this one. What HSE06 adds to the blank is taken from a blank with eight. No cell was tested for whether bonds still join the silica to the hafnia.", "check_against_measurements": "At this dose the method failed its check. With La, Al and Y, mean shifts from the blank were 0.37 V off, where predicting no shift gives 0.29, though the three came out in the measured order. From the stack with no layer, which wasn't the check's zero, they were 0.20 V off. The measured values were interpolated or scaled from other doses, and the other elements and quantities are unchecked at this one. Measured with Dy alone, in other stacks: about −0.25 V from a 1 nm cap, of which an unknown share reached the interface (Van Elshocht et al., Journal of Vacuum Science and Technology B 27, 209, 2009). No measured shift was compared for Zr.", "limits": "There is no silicon channel, gate metal or fixed charge, and the layer was put at the interface by hand. The potentials have no explicit long-range electrostatics. PET-MAD's energies favour large dipoles more than r²SCAN's do, so it probably exaggerates differences between layers. The slab's free faces can set its gap. The melt's height is fixed by an assumed volume for each oxide, which the added thickness mostly repeats.", "note": "This is one small glass. Its step scatters from glass to glass by 0.6 to 1.2 V, depending on the layer, so only the mean of many is a prediction. A state's shares are as our DFT code divides it among the atoms, and another division would give other shares.", "caution": "Some of these results are doubtful; see the notes after them.", "zero_of_the_shifts": "The blank only adds HfO₂ to HfO₂, which should shift nothing, yet its vacuum step lies 0.41 ± 0.05 V from that of the stack with no layer, for an unknown cause. So the zero of these shifts is unsure by about that much, and those from the blank were mostly more negative than the measured ones. This layer's mean shift is negative from the blank and positive from the stack with no layer, so the calculation doesn't show which way it moves a threshold.", "threshold_shift_of_all_cells_V": {"mean": -0.297, "standard_error": 0.068, "cells": 128, "mean_from_the_stack_with_no_layer": 0.113}, "r2SCAN": {"vacuum_step_hafnia_less_silica_eV": -1.329, "slab_gap_eV": 4.305, "highest_filled_state_shares": {"O": 0.95, "Si": 0.0, "Hf": 0.01, "Zr": 0.01, "Dy": 0.02}, "lowest_empty_state_shares": {"O": 0.41, "Si": 0.0, "Hf": 0.48, "Zr": 0.11, "Dy": 0.01}, "threshold_shift_V": -0.593, "largest_force_left_eV_per_angstrom": 0.513, "dopants": {"Dy": {"effective_coordination_number": 4.97, "oxygen_bond_angstrom": 2.246, "share_of_its_oxygens_on_Si": 0.29, "share_of_its_oxygens_on_Hf": 0.46}, "Zr": {"effective_coordination_number": 5.26, "oxygen_bond_angstrom": 2.085, "share_of_its_oxygens_on_Si": 0.33, "share_of_its_oxygens_on_Hf": 0.47}}, "Si_O_Si_bridges": 42, "oxygens_on_one_Si": 12, "O_O_bonds": 0}, "structure_from_the_learned_potentials": {"cell_angstrom": [10.5, 10.5, 30.0], "elements": "O O O O O O Si O Si Si Si O O O O O Si Si Si O O O O O O Si Si Si O O O Si O O O O Si O O O O Si O O O O Si Si O O Si Si O O Si O O O O O Si Si Si Si O O O Si O O O Si O O Hf O O Hf Hf Hf O O O Hf O O O O Hf O O O Hf O O Hf O O O O Hf O Hf O O Hf O O O O O O Hf Hf Hf O Hf Hf O O O Hf Hf O Hf O O O Hf O Hf O O O O O O O O Hf Hf O O Hf O Zr Dy O Dy Dy O Dy Zr O Zr Zr O Dy O O Zr O O Zr O O O O O O O O Dy O O O O", "tags": "010001100100101110101101100111011110100001101111011100001100000110101010222211121121122122122121222111221222211122111111122211121211212121222211111111111111111111111111111111111", "positions_angstrom": [[2.609, 7.785, 8.12], [6.248, 5.646, 11.718], [5.663, 5.964, 8.336], [4.306, 8.141, 6.171], [8.296, 1.01, 6.008], [7.636, 7.855, 11.951], [0.224, 2.812, 15.097], [8.242, 5.737, 7.332], [5.286, 4.387, 8.27], [9.851, 4.004, 11.663], [10.488, 8.053, 6.285], [6.395, 3.799, 7.261], [0.956, 4.199, 12.149], [2.153, 3.563, 5.551], [5.247, 3.686, 9.725], [1.369, 9.919, 9.063], [2.381, 4.209, 11.344], [8.825, 5.439, 5.845], [1.285, 8.309, 8.912], [3.838, 4.085, 7.608], [5.05, 1.144, 10.247], [3.134, 2.733, 11.233], [0.274, 1.742, 5.841], [9.598, 2.269, 16.178], [5.496, 9.196, 12.338], [6.728, 1.001, 6.338], [0.624, 3.317, 6.086], [3.994, 9.324, 13.025], [7.718, 6.679, 9.685], [0.62, 1.582, 14.113], [6.477, 1.127, 7.966], [5.785, 0.201, 9.119], [3.604, 5.124, 11.927], [6.801, 9.78, 10.031], [5.124, 5.156, 14.11], [6.797, 8.0, 7.355], [0.814, 3.513, 9.195], [1.538, 8.068, 5.767], [9.853, 0.628, 8.036], [2.889, 5.972, 6.096], [6.051, 10.086, 5.914], [1.397, 8.354, 11.935], [1.261, 1.969, 9.353], [4.785, 4.361, 5.191], [3.859, 0.285, 13.733], [1.958, 4.513, 9.798], [4.694, 2.621, 10.818], [0.336, 0.638, 9.323], [9.567, 6.902, 5.547], [9.953, 3.784, 10.041], [6.914, 9.327, 11.57], [7.663, 6.314, 11.27], [9.976, 4.324, 5.516], [4.895, 9.647, 8.236], [7.15, 6.618, 8.149], [6.222, 2.207, 5.354], [3.872, 8.119, 14.103], [1.085, 7.784, 10.416], [7.487, 4.775, 5.082], [0.604, 3.731, 7.64], [3.409, 4.463, 6.074], [5.507, 8.925, 6.917], [6.265, 3.812, 5.64], [5.106, 4.831, 12.548], [2.899, 9.035, 11.873], [0.049, 7.833, 7.937], [9.951, 0.615, 10.655], [2.859, 7.511, 6.536], [8.892, 5.373, 11.796], [9.984, 9.557, 5.936], [7.807, 10.29, 12.524], [9.77, 0.587, 6.429], [8.993, 3.471, 22.904], [2.0, 8.722, 22.911], [7.243, 10.135, 23.389], [3.743, 1.076, 24.918], [0.21, 5.47, 17.329], [2.113, 8.729, 17.494], [1.995, 3.202, 20.761], [5.495, 2.223, 24.492], [3.654, 4.63, 21.209], [10.235, 4.325, 14.842], [3.748, 8.767, 24.869], [0.269, 0.55, 19.583], [5.507, 6.988, 19.228], [1.996, 6.0, 23.101], [7.246, 6.326, 24.913], [7.22, 7.306, 21.032], [7.244, 4.885, 23.388], [1.995, 3.472, 22.906], [3.428, 10.418, 17.257], [5.498, 3.469, 22.905], [3.744, 10.135, 23.392], [7.202, 9.827, 21.222], [8.994, 8.72, 22.907], [7.22, 5.8, 19.479], [0.246, 6.326, 24.915], [5.493, 0.748, 23.103], [7.245, 1.077, 24.914], [9.051, 9.733, 19.398], [0.153, 5.817, 19.429], [5.49, 1.813, 19.024], [8.994, 2.223, 24.489], [3.746, 3.518, 24.863], [0.247, 4.596, 21.15], [1.997, 7.471, 24.493], [1.995, 0.75, 23.103], [0.244, 1.078, 24.916], [3.747, 6.324, 24.914], [3.779, 9.867, 21.228], [2.022, 1.757, 19.236], [9.027, 4.408, 19.147], [0.245, 10.137, 23.392], [3.745, 4.885, 23.387], [8.978, 8.351, 20.814], [0.3, 9.827, 21.275], [5.532, 3.106, 20.849], [3.81, 5.818, 19.481], [9.042, 1.695, 19.116], [1.999, 4.535, 19.152], [7.028, 3.006, 15.835], [5.496, 7.472, 24.489], [1.995, 2.223, 24.491], [0.244, 8.768, 24.867], [5.497, 8.404, 20.787], [2.02, 9.703, 19.381], [7.263, 2.027, 20.937], [8.995, 0.747, 23.101], [1.97, 8.367, 20.872], [5.493, 8.72, 22.904], [7.318, 0.494, 19.519], [7.418, 0.022, 17.513], [5.496, 5.997, 23.099], [0.248, 2.069, 21.012], [7.242, 8.768, 24.864], [1.945, 7.123, 18.951], [7.245, 3.519, 24.865], [3.7, 7.3, 20.946], [0.242, 3.519, 24.862], [0.245, 4.887, 23.388], [8.996, 7.472, 24.492], [8.996, 5.999, 23.101], [0.269, 7.267, 20.955], [9.014, 3.155, 20.735], [0.42, 9.538, 12.499], [2.008, 4.663, 16.909], [5.916, 1.778, 14.405], [0.451, 0.021, 17.513], [5.509, 9.385, 16.904], [5.509, 3.483, 17.299], [5.425, 4.448, 19.41], [2.689, 1.006, 15.443], [7.561, 8.678, 14.348], [9.274, 2.703, 12.421], [9.771, 0.631, 12.639], [4.336, 6.681, 15.349], [6.329, 10.294, 15.078], [8.684, 4.35, 16.617], [6.162, 7.712, 15.565], [1.036, 8.326, 15.997], [3.734, 0.599, 19.526], [9.058, 10.115, 14.829], [1.246, 7.102, 12.887], [9.193, 0.349, 16.644], [3.829, 7.845, 16.971], [1.606, 2.889, 16.03], [7.002, 5.218, 17.54], [2.398, 5.805, 15.374], [7.294, 4.567, 21.195], [4.361, 2.281, 15.769], [8.756, 7.258, 14.771], [8.948, 6.95, 19.228], [0.373, 6.696, 14.721], [3.779, 2.067, 21.002], [3.938, 5.117, 17.388], [5.482, 9.742, 19.227], [5.424, 3.156, 12.252]]}, "structure_after_r2SCAN": {"cell_angstrom": [10.5, 10.5, 30.0], "elements": "O O O O O O Si O Si Si Si O O O O O Si Si Si O O O O O O Si Si Si O O O Si O O O O Si O O O O Si O O O O Si Si O O Si Si O O Si O O O O O Si Si Si Si O O O Si O O O Si O O Hf O O Hf Hf Hf O O O Hf O O O O Hf O O O Hf O O Hf O O O O Hf O Hf O O Hf O O O O O O Hf Hf Hf O Hf Hf O O O Hf Hf O Hf O O O Hf O Hf O O O O O O O O Hf Hf O O Hf O Zr Dy O Dy Dy O Dy Zr O Zr Zr O Dy O O Zr O O Zr O O O O O O O O Dy O O O O", "tags": "010001100100101110101101100111011110100001101111011100001100000110101010222211121121122122122121222111221222211122111111122211121211212121222211111111111111111111111111111111111", "positions_angstrom": [[2.609, 7.785, 8.12], [6.348, 5.557, 11.69], [5.663, 5.964, 8.336], [4.306, 8.141, 6.171], [8.296, 1.01, 6.008], [7.72, 7.792, 11.947], [0.607, 3.051, 14.724], [8.242, 5.737, 7.332], [5.286, 4.387, 8.27], [9.925, 3.95, 11.644], [10.488, 8.053, 6.285], [6.395, 3.799, 7.261], [1.053, 4.016, 12.078], [2.153, 3.563, 5.551], [5.286, 3.638, 9.697], [1.457, 9.951, 8.908], [2.484, 4.12, 11.311], [8.825, 5.439, 5.845], [1.29, 8.349, 8.857], [3.838, 4.085, 7.608], [5.161, 1.055, 10.255], [3.221, 2.643, 11.177], [0.274, 1.742, 5.841], [10.124, 2.798, 16.027], [5.53, 9.186, 11.961], [6.728, 1.001, 6.338], [0.624, 3.317, 6.086], [4.154, 9.171, 12.844], [7.745, 6.672, 9.671], [0.778, 1.638, 13.91], [6.477, 1.127, 7.966], [5.867, 0.142, 9.099], [3.719, 4.997, 11.946], [6.989, 9.722, 9.879], [5.362, 4.949, 14.082], [6.797, 8.0, 7.355], [0.878, 3.515, 9.18], [1.538, 8.068, 5.767], [9.853, 0.628, 8.036], [2.889, 5.972, 6.096], [6.051, 10.086, 5.914], [1.449, 8.271, 11.855], [1.334, 1.971, 9.289], [4.785, 4.361, 5.191], [4.023, 0.103, 13.594], [2.047, 4.491, 9.786], [4.778, 2.534, 10.764], [0.421, 0.639, 9.258], [9.567, 6.902, 5.547], [10.012, 3.759, 10.021], [7.033, 9.265, 11.428], [7.746, 6.258, 11.241], [9.976, 4.324, 5.516], [4.895, 9.647, 8.236], [7.15, 6.618, 8.149], [6.222, 2.207, 5.354], [4.284, 7.911, 13.842], [1.011, 7.862, 10.345], [7.487, 4.775, 5.082], [0.604, 3.731, 7.64], [3.409, 4.463, 6.074], [5.507, 8.925, 6.917], [6.265, 3.812, 5.64], [5.237, 4.702, 12.506], [2.929, 8.963, 11.813], [0.049, 7.833, 7.937], [10.173, 0.53, 10.668], [2.859, 7.511, 6.536], [8.983, 5.337, 11.765], [9.984, 9.557, 5.936], [7.936, 10.225, 12.364], [9.77, 0.587, 6.429], [9.122, 3.322, 22.51], [2.129, 8.573, 22.517], [7.372, 9.987, 22.996], [3.872, 0.927, 24.524], [0.388, 5.619, 16.942], [2.502, 8.636, 17.13], [2.104, 3.089, 20.357], [5.624, 2.074, 24.098], [3.806, 4.496, 20.802], [10.653, 4.572, 14.406], [3.877, 8.618, 24.476], [0.342, 0.474, 19.148], [5.663, 6.866, 18.881], [2.125, 5.852, 22.708], [7.375, 6.178, 24.52], [7.377, 7.183, 20.643], [7.374, 4.737, 22.994], [2.124, 3.324, 22.513], [3.618, 10.375, 17.006], [5.627, 3.32, 22.511], [3.873, 9.986, 22.999], [7.3, 9.69, 20.877], [9.124, 8.571, 22.514], [7.382, 5.71, 19.08], [0.375, 6.178, 24.522], [5.622, 0.6, 22.71], [7.374, 0.928, 24.52], [9.131, 9.696, 19.109], [0.293, 5.744, 19.048], [5.598, 1.727, 18.683], [9.123, 2.075, 24.095], [3.875, 3.369, 24.47], [0.384, 4.485, 20.762], [2.126, 7.322, 24.1], [2.124, 0.601, 22.709], [0.373, 0.929, 24.522], [3.876, 6.176, 24.52], [3.849, 9.735, 20.819], [2.153, 1.664, 18.861], [9.182, 4.384, 18.74], [0.374, 9.988, 22.998], [3.874, 4.737, 22.994], [9.12, 8.25, 20.431], [0.461, 9.709, 20.875], [5.647, 3.0, 20.459], [3.981, 5.716, 19.122], [9.087, 1.686, 18.695], [2.128, 4.437, 18.736], [7.514, 2.65, 15.63], [5.625, 7.324, 24.096], [2.124, 2.074, 24.098], [0.373, 8.619, 24.473], [5.646, 8.276, 20.41], [2.069, 9.608, 18.912], [7.388, 1.931, 20.592], [9.124, 0.598, 22.708], [2.11, 8.288, 20.461], [5.622, 8.572, 22.511], [7.418, 0.409, 19.205], [7.505, 0.126, 17.182], [5.625, 5.849, 22.705], [0.341, 1.975, 20.58], [7.372, 8.62, 24.47], [2.176, 7.001, 18.565], [7.374, 3.371, 24.472], [3.84, 7.185, 20.579], [0.371, 3.37, 24.469], [0.374, 4.738, 22.995], [9.125, 7.324, 24.099], [9.125, 5.85, 22.708], [0.422, 7.162, 20.545], [9.128, 3.092, 20.322], [0.419, 9.317, 12.608], [2.205, 4.723, 16.559], [6.17, 1.653, 14.109], [0.28, 0.275, 17.107], [5.71, 9.494, 16.566], [5.799, 3.334, 16.948], [5.618, 4.34, 19.013], [2.765, 0.864, 15.162], [7.909, 8.688, 14.219], [9.291, 2.666, 12.394], [9.906, 0.586, 12.63], [4.751, 6.604, 15.24], [6.529, 10.167, 14.693], [8.967, 4.728, 16.057], [6.493, 7.71, 15.399], [1.69, 8.91, 15.446], [3.847, 0.518, 19.172], [9.169, 10.357, 14.629], [1.438, 6.894, 12.648], [9.134, 1.004, 16.342], [4.232, 7.811, 16.817], [2.126, 3.078, 15.4], [7.14, 5.161, 17.088], [2.631, 6.179, 15.319], [7.445, 4.467, 20.8], [4.683, 2.007, 15.54], [9.065, 7.198, 14.742], [9.092, 6.904, 18.818], [0.737, 7.068, 14.559], [3.892, 1.956, 20.649], [4.169, 5.011, 17.008], [5.632, 9.651, 18.886], [5.541, 3.046, 12.178]]}, "notes_on_the_results": {"known_limit": "Where our DFT code holds a lanthanide's 4f shell in the core, it uses pslibrary's PAW files with an added f projector. That projector was set by agreement with VASP, so a repeat in VASP isn't wholly independent. "}, "run_times": ["melt and quench of 2 cells with the learned potential PET-MAD, 64 runs (177 atoms): 2,281 to 5,021 s each on 4 vCPUs (AMD EPYC, Intel Xeon).", "r²SCAN relaxation in our DFT code, 128 runs (177 atoms): 111 to 1,542 s each on 16 vCPUs (AMD EPYC, Intel Xeon).", "HSE06 single point in our DFT code, 4 runs (177 atoms): 526 to 774 s each on 16 vCPUs (AMD EPYC)."]}